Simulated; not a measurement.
{"formula": "ErBO3", "space_group": "C2/c", "property": "elastic stiffness", "method": {"name": "r²SCAN, from the stresses under strains of about 1% with the atoms relaxed, at 0 K", "program": "our DFT code", "known_error": "In our tests of r²SCAN on semiconductors and insulators without moments, the bulk modulus was typically 6% from the measured one (167 crystals), and the shear modulus 4%, mostly too high (57)."}, "notes": ["The constants are the independent ones, in Voigt's notation, with x along a and y in the plane of a and b.", "The first three moduli are a polycrystal's, as Hill's means of Reuss's and Voigt's bounds, and they give the sound speeds and the Debye temperature. The hydrostatic bulk modulus is a single crystal's, in the limit of zero pressure. The minimum conductivity is Cahill's estimate of what vibrations alone would carry in the same solid fully disordered, at high temperature, and isn't the crystal's.", "An elastically stable crystal can still have unstable vibrations.", "With 4f held in the core, any softening from those electrons' order or their response to a strain is left out. In our tests on 19 such crystals of trivalent lanthanides, eight of them elements, the bulk modulus was typically 4% from the measured one.", "The remaining notes are on the crystal's structure and ground state.", "Er is calculated as trivalent, with its 4f electrons held in the core, so their moment and levels are left out. Its PAW file is pslibrary's, regenerated with an added f projector that was set by agreement with VASP.", "The gap in r²SCAN is usually too narrow, but the 4f levels that are left out, above all Pr's and Tb's, can really lie inside a wide gap, and make the real one narrower still."], "values": {"bulk_modulus_GPa": 188, "shear_modulus_GPa": 110, "young_modulus_GPa": 276, "poisson_ratio": 0.26, "elastically_stable": true, "elastic_constants_GPa": {"C11": 292, "C12": 104, "C13": 139, "C22": 289, "C23": 142, "C33": 361, "C44": 135, "C55": 138, "C66": 102, "C15": 0.0, "C25": -4.1, "C35": 8.6, "C46": 1.4}, "density_g_per_cm3": 7.1, "hydrostatic_bulk_modulus_GPa": 186, "bulk_modulus_bounds_GPa": [186, 190], "shear_modulus_bounds_GPa": [108, 112], "universal_anisotropy_index": 0.22, "bulk_over_shear_modulus": 1.71, "young_moduli_along_x_y_z_GPa": [228, 223, 260], "linear_compressibilities_along_x_y_z_per_TPa": [2.13, 2.14, 1.11], "longitudinal_sound_speed_km_per_s": 6.87, "transverse_sound_speed_km_per_s": 3.94, "mean_sound_speed_km_per_s": 4.37, "debye_temperature_K": 593, "minimum_lattice_thermal_conductivity_W_per_m_K": 1.7}, "structure": {"cell": {"a": 11.207, "b": 6.481, "c": 9.479, "beta": 112.79}, "sites": [["Er", "4c", 0.25, 0.25, 0], ["Er", "8f", 0.0855, 0.2442, 0.4994], ["B", "4e", 0, 0.8254, 0.25], ["B", "8f", 0.1205, 0.4617, 0.2467], ["O", "4e", 0, 0.3638, 0.25], ["O", "8f", 0.0487, 0.0651, 0.8929], ["O", "8f", 0.1091, 0.3078, 0.7481], ["O", "8f", 0.1256, 0.4078, 0.1011], ["O", "8f", 0.2235, 0.4066, 0.3892]], "relaxed_in": "r²SCAN", "starting_structure": "a measured one from the Crystallography Open Database"}, "ground_state": {"method": "r²SCAN", "program": "our DFT code", "energy_above_hull_meV_per_atom": 0, "magnetic_order_without_4f_moments": "none"}, "run_times": {"this_property": ["Our DFT code, r²SCAN relaxation in a fixed cell for the elastic constants, 9 runs (30 atoms, 63 k-points): from 11 s (2 steps) to 48 s (5 steps) on 16 vCPUs (AMD EPYC), summing to 4.4 min."]}}